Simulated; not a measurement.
{"formula": "Zr3Sn2S8", "space_group": "C2/m", "property": "band gap under pressure", "method": {"name": "r²SCAN+rVV10, from cells of slightly less and more volume with the shape and atoms relaxed, at 0 K", "program": "dft", "known_error": "In our tests of r²SCAN on nine mostly stiff crystals without moments, the gap's dE/d ln V was on average 1.0 eV from the measured one and its dE/dP 7 meV per GPa, though a soft crystal's error per GPa can be many times that."}, "notes": ["The slopes leave out spin–orbit coupling, which can change them."], "caution": "Some of these results are doubtful; see the notes after them.", "values": {"gap_slope_with_pressure_meV_per_GPa": -67.4, "gap_slope_with_log_volume_eV": 3.37, "least_direct_gap_slope_with_log_volume_eV": null, "hydrostatic_bulk_modulus_GPa": 50.0}, "structure": {"cell": {"a": 13.908, "b": 7.414, "c": 6.462, "beta": 107.97}, "sites": [["Zr", "2a", 0, 0, 0], ["Zr", "4h", 0, 0.2597, 0.5], ["Sn", "4i", 0.272, 0, 0.8459], ["S", "4i", 0.1067, 0, 0.4004], ["S", "4i", 0.3849, 0, 0.5569], ["S", "8j", 0.1118, 0.2363, 0.8998]], "relaxed_in": "r²SCAN+rVV10", "starting_structure": "a calculated one from the Alexandria database"}, "ground_state": {"method": "r²SCAN+rVV10", "program": "dft", "energy_above_hull_meV_per_atom": 64, "band_gap_eV": 0.65, "band_gap_with_spin_orbit_eV": 0.64, "magnetic_order": "none"}, "notes_on_the_results": {"notes": ["With 2% less and more volume (steps of 0.02 in ln V), and the shape and atoms relaxed, the pressure changes by +1.12 and −0.88 GPa, which is a bulk modulus of 50.0 GPa. Each 1% of volume changes a by 0.44%, b by 0.30% and c by 0.26%, and the angles too.", "The r²SCAN+rVV10 gap changes by −75 meV when squeezed and by +60 meV when stretched, so dE/d ln V is 3.37 eV and dE/dP is −67.4 meV per GPa.", "The least direct gap changes by −50 meV when squeezed and by +24 meV when stretched. Those make no single slope. The squeezed side alone gives a dE/d ln V of 2.52 eV and the stretched side 1.22, and neither counts as a result.", "The remaining notes are on the crystal's structure and ground state.", "At its size, the gap in r²SCAN+rVV10 is typically 20 to 40% too narrow, by our tests, and can be under half the real one."]}, "run_times": {"this_property": ["r²SCAN+rVV10 relaxation in a fixed cell, 9 runs (13 atoms, 135 k-points): from 8 s (1 step) to 26 s (7 steps) on 16 vCPUs (AMD EPYC), summing to 2.8 min.", "r²SCAN+rVV10 single point with band energies, 3 runs (13 atoms): from 8 s (75 k-points, bands at 52 k-points) to 9 s (75 k-points, bands at 49 k-points) on 16 vCPUs (AMD EPYC), summing to 26 s.", "Together these used 52 vCPU-minutes."]}}